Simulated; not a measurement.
{"formula": "AgIn2SbO6", "space_group": "R3", "property": "electronic permittivity and Born charges", "method": {"name": "HSE06 perturbation theory, with the ions held, on the structure from r²SCAN", "program": "dft", "known_error": "In our tests of HSE06 on 19 crystals without moments, the electronic permittivity was typically 2% from the measured one, and at worst 35% too low."}, "notes": ["The indices and the reflectance, at normal incidence, hold well below the gap and above the vibrations, and the polarisability is by Clausius and Mossotti's relation. A single permittivity is a mean over directions, and the single index and the reflectance follow from the mean electronic permittivity. The principal indices are listed lowest first, and the birefringence is their spread.", "Tensors have x along a and y in the plane of a and b, and a Born tensor is that of the atom at its site's listed position, with a row for each direction of the field. An element's sites are numbered in the structure's order.", "The structure's stability wasn't tested in HSE06.", "The values leave out spin–orbit coupling.", "The remaining notes are on the crystal's structure and ground state.", "r²SCAN puts Cu's and Ag's filled d levels too high, so such a compound's gap is typically 0.8 to 1.5 eV too narrow, and can close."], "caution": "Some of these results are doubtful; see the notes after them.", "structure": {"cell": {"a": 5.526, "c": 14.791}, "sites": [["Ag", "3a", 0, 0, 0], ["In", "3a", 0, 0, 0.2295], ["In", "3a", 0, 0, 0.7444], ["Sb", "3a", 0, 0, 0.5409], ["O", "9b", 0.0205, 0.346, 0.1433], ["O", "9b", 0.0845, 0.7122, 0.2973]], "relaxed_in": "r²SCAN", "starting_structure": "a calculated one from the Alexandria database"}, "values": {"electronic_permittivity": 4.15, "refractive_index": 2.04, "principal_refractive_indices": [2.003, 2.055, 2.055], "birefringence": 0.053, "reflectance_below_the_gap": 0.117, "electronic_polarisability_Å3_per_formula_unit": 16.0, "electronic_permittivity_tensor": [[4.22, 0, 0], [0, 4.22, 0], [0, 0, 4.01]], "born_charges_e": [{"site": "Ag", "mean": 1.31, "tensor": [[1.46, 0.06, 0], [-0.06, 1.46, 0], [0, 0, 1.03]]}, {"site": "In1", "mean": 3.4, "tensor": [[3.69, -0.06, 0], [0.06, 3.69, 0], [0, 0, 2.8]]}, {"site": "In2", "mean": 3.62, "tensor": [[3.38, -0.09, 0], [0.09, 3.38, 0], [0, 0, 4.1]]}, {"site": "Sb", "mean": 4.53, "tensor": [[4.67, 0.07, 0], [-0.07, 4.67, 0], [0, 0, 4.24]]}, {"site": "O1", "mean": -2.17, "tensor": [[-2.22, -0.22, -0.58], [-0.21, -2.32, -0.19], [-0.64, -0.31, -1.98]]}, {"site": "O2", "mean": -2.11, "tensor": [[-2.43, 0.2, 0.02], [0.18, -1.84, 0.29], [-0.01, 0.3, -2.08]]}]}, "ground_state": {"method": "r²SCAN", "program": "dft", "energy_above_hull_meV_per_atom": 66, "magnetic_order": "none"}, "notes_on_the_results": {"notes": ["Where the gap without exact exchange is narrow or closed, as it is here, HSE06's electronic permittivity can be far off."]}, "run_times": {"this_property": ["HSE06 single point (10 atoms, 4×4×4 k-mesh): 36 s on 16 vCPUs (Intel Xeon).", "HSE06 DFPT permittivity and Born charges with their ground state (10 atoms, 4×4×4 k-mesh, 4×4×4 k-mesh for the field's response in a reduced basis, 8×8×8 k-mesh for the sum of the electric susceptibility, 3×3×3 k-mesh for the exact exchange in that response): 24 min on 16 vCPUs (Intel Xeon).", "Together these used 6.5 vCPU-hours."]}}